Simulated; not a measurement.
{"formula": "Fe3AlC", "space_group": "R-3m", "property": "plasma frequency and Fermi velocity", "method": {"name": "r²SCAN", "program": "The DFT code and BoltzTraP2 26.3.1", "known_error": "In our tests on 28 metals, its plasma frequencies missed the measured ones by 13% in the median and were mostly too high, most of all in the magnets Fe and FeSn, at 1.7 and 2.6 times the measured."}, "notes": ["BoltzTraP2 interpolated the bands from 1469 irreducible k-points. The sums over the Fermi surface are at 300 K, without spin–orbit coupling. The plasma frequency is Drude's, unscreened. All electrons are taken to have one mean free path λ, which isn't calculated. Correlations that make electrons heavier are left out.", "These are the figures of the magnetic order that is given, and can change much with that order.", "The remaining notes are on the crystal's structure and ground state.", "r²SCAN puts the magnetic metals Cr, Fe and Co too low in energy beside many of their compounds, so one that has been made can seem unstable, most of all where that element is among its competing phases.", "r²SCAN can give a metal moments that are too large, or that the real one lacks, and can choose the wrong order."], "structure": {"cell": {"a": 5.304, "c": 6.837}, "sites": [["Fe", "9d", 0.5, 0, 0.5], ["Al", "3b", 0, 0, 0.5], ["C", "3a", 0, 0, 0]], "relaxed_in": "r²SCAN", "starting_structure": "a calculated one from the Materials Project"}, "values": {"plasma_frequency_eV": 1.9, "rms_fermi_velocity_1e5_m_per_s": 1.52, "resistivity_times_mean_free_path_1e-16_ohm_m2": 23.9, "lowest_plasma_frequency_eV": 1.54, "highest_plasma_frequency_eV": 2.05, "resistivity_times_mean_free_path_along_best_axis_1e-16_ohm_m2": 21.0, "resistivity_times_mean_free_path_along_worst_axis_1e-16_ohm_m2": 33.0}, "ground_state": {"method": "r²SCAN", "program": "dft", "energy_above_hull_meV_per_atom": 114, "magnetic_order": "antiferromagnetic"}, "notes_on_the_results": {"notes": ["The plasma frequency is 2.05 eV in the ab plane and 1.54 along c, with a root mean square of 1.90.", "The resistivity times λ is 21.0 × 10⁻¹⁶ Ω m² in the ab plane and 33.0 along c, with a harmonic mean of 23.9.", "The remaining notes are on the crystal's structure and ground state.", "The crystal's relaxation began in space group Pm-3m with 5 atoms in the primitive cell, and didn't keep that symmetry."]}, "run_times": {"this_property": ["r²SCAN single point with band energies, 8 runs (10 atoms, 1,024 k-points, spin-polarised): from 15 s (bands at 198 k-points) to 70 s (bands at 735 k-points) on 16 vCPUs, summing to 5.2 min.", "BoltzTraP2, band interpolation and Boltzmann transport, 4 runs (10 atoms, 12 bands): from 6 s (85 irreducible k-points) to 17 s (1,469 irreducible k-points) on 4 vCPUs (Intel Xeon), summing to 35 s.", "Together these used 85 vCPU-minutes."]}}